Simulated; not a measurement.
{"formula": "BaHo2Te4", "space_group": "Pnma", "property": "band gap", "method": {"name": "HSE06, without phonons or spin–orbit coupling, but for the values that name the coupling", "program": "our DFT code", "known_error": "In our tests on six semiconductors with 4f electrons in the core, HSE06's gap was narrower than the measured one, mostly an edge of absorption, by 0.35 eV on average and by up to 0.6."}, "notes": ["Real 4f levels can lie within the gap, and absorb light below it.", "The remaining notes are on the crystal's structure and ground state.", "Ho is calculated as trivalent, with its 4f electrons held in the core, so their moment and levels are left out. Its PAW file is pslibrary's, regenerated with an added f projector that was set by agreement with VASP.", "The ground state's values with spin–orbit coupling are our DFT code's without it, plus the changes that VASP finds in r²SCAN, since our DFT code can't add it with our PAW files that hold 4f electrons in the core."], "caution": "The crystal's structure or ground state is in some doubt; see the notes after the results.", "values": {"band_gap_eV": 1.34, "gap_type": "direct", "valence_top_at": "Γ", "conduction_bottom_at": "Γ", "least_direct_gap_eV": 1.34, "band_gap_with_spin_orbit_eV": 1.11, "least_direct_gap_with_spin_orbit_eV": 1.11}, "structure": {"cell": {"a": 13.659, "b": 4.43, "c": 16.109}, "sites": [["Ba", "4c", 0.2382, 0.25, 0.17], ["Ho", "4c", 0.0584, 0.25, 0.3906], ["Ho", "4c", 0.0814, 0.25, 0.9037], ["Te", "4c", 0.0912, 0.25, 0.5761], ["Te", "4c", 0.2958, 0.25, 0.8407], ["Te", "4c", 0.3731, 0.25, 0.529], ["Te", "4c", 0.4723, 0.25, 0.284]], "relaxed_in": "r²SCAN+rVV10", "starting_structure": "a measured one from the Crystallography Open Database"}, "ground_state": {"method": "r²SCAN+rVV10", "program": "our DFT code", "energy_above_hull_meV_per_atom": 0, "band_gap_eV": 1.02, "band_gap_with_spin_orbit_eV": 0.8, "magnetic_order_without_4f_moments": "none"}, "notes_on_the_results": {"notes": ["The gap with spin–orbit coupling is HSE06's, less the 0.23 eV that the coupling takes from the gap in VASP's r²SCAN on this structure. That is only an estimate, and may be too wide, since VASP's band edges weren't searched for. The least direct gap with it is estimated in the same way. The coupling can't be added in our DFT code, since our PAW files with 4f electrons in the core are only scalar-relativistic.", "The remaining notes are on the crystal's structure and ground state.", "The ground state's band edges weren't searched for again with spin–orbit coupling, so its gap with that may be too wide."]}, "run_times": {"this_property": ["Our DFT code, HSE06 single point with band energies (28 atoms, 6 k-points, bands at 5 k-points): 5.0 min on 32 vCPUs (AMD EPYC)."]}}